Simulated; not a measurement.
{"formula": "Cu2HfSe3", "space_group": "C2/m", "property": "electronic permittivity and Born charges", "method": {"name": "HSE06 perturbation theory, with the ions held, on the structure from r²SCAN", "program": "dft", "known_error": "In our tests of HSE06 on 19 crystals without moments, the electronic permittivity was typically 2% from the measured one, and at worst 35% too low."}, "notes": ["The indices and the reflectance, at normal incidence, hold well below the gap and above the vibrations, and the polarisability is by Clausius and Mossotti's relation. A single permittivity is a mean over directions, and the single index and the reflectance follow from the mean electronic permittivity. The principal indices are listed lowest first, and the birefringence is their spread.", "Tensors have x along a and y in the plane of a and b, and a Born tensor is that of the atom at its site's listed position, with a row for each direction of the field. An element's sites are numbered in the structure's order.", "The structure's stability wasn't tested in HSE06.", "The values leave out spin–orbit coupling.", "The remaining notes are on the crystal's structure and ground state.", "r²SCAN puts Cu's and Ag's filled d levels too high, so such a compound's gap is typically 0.6 to 1.1 eV too narrow, and can close."], "caution": "Some of these results are doubtful; see the notes after them.", "structure": {"cell": {"a": 19.151, "b": 3.855, "c": 6.842, "beta": 96.83}, "sites": [["Cu", "4i", 0.045, 0, 0.1596], ["Cu", "4i", 0.2906, 0, 0.5587], ["Hf", "4i", 0.3524, 0, 0.9525], ["Se", "4i", 0.0848, 0, 0.8328], ["Se", "4i", 0.2459, 0, 0.2153], ["Se", "4i", 0.4161, 0, 0.6451]], "relaxed_in": "r²SCAN", "starting_structure": "a calculated one, made by putting other elements into a structure from the Materials Project or the Crystallography Open Database and relaxing it with the learned potential PET-OMat"}, "values": {"electronic_permittivity": 8.27, "refractive_index": 2.88, "principal_refractive_indices": [2.728, 2.873, 3.02], "birefringence": 0.292, "reflectance_below_the_gap": 0.234, "electronic_polarisability_Å3_per_formula_unit": 21.2, "electronic_permittivity_tensor": [[7.94, 0, 0.39], [0, 9.12, 0], [0.39, 0, 7.76]], "born_charges_e": [{"site": "Cu1", "mean": 0.44, "tensor": [[0.72, 0, 0.24], [0, 0.25, 0], [0.13, 0, 0.36]]}, {"site": "Cu2", "mean": 0.83, "tensor": [[0.58, 0, -0.08], [0, 0.97, 0], [0.03, 0, 0.93]]}, {"site": "Hf", "mean": 4.02, "tensor": [[3.42, 0, 0.04], [0, 5.54, 0], [-0.06, 0, 3.08]]}, {"site": "Se1", "mean": -1.79, "tensor": [[-1.52, 0, -0.74], [0, -2.83, 0], [-0.28, 0, -1.02]]}, {"site": "Se2", "mean": -2.34, "tensor": [[-1.93, 0, 0.2], [0, -2.95, 0], [-0.05, 0, -2.12]]}, {"site": "Se3", "mean": -1.16, "tensor": [[-1.27, 0, 0.34], [0, -0.98, 0], [0.22, 0, -1.23]]}]}, "ground_state": {"method": "r²SCAN", "program": "dft", "energy_above_hull_meV_per_atom": 0, "magnetic_order": "none"}, "notes_on_the_results": {"notes": ["Those differ slightly, which adds to the error of any difference between the runs, and can by itself fail a check.", "The field's first k-mesh was too coarse, so HSE06's response is from a finer one.", "Where the gap without exact exchange is narrow or closed, as it is here, HSE06's electronic permittivity can be far off."]}, "run_times": {"this_property": ["HSE06 single point (12 atoms, 36 k-points): 40 s on 16 vCPUs (Intel Xeon).", "HSE06 DFPT permittivity and Born charges with their ground state (12 atoms, 36 k-points): 18 min on 32 vCPUs (Intel Xeon).", "r²SCAN DFPT permittivity and Born charges with their ground state (12 atoms, 36 k-points): 5.1 min on 16 vCPUs (Intel Xeon).", "r²SCAN DFPT permittivity and Born charges with their ground state (12 atoms, 135 k-points, 600-point k-mesh for the density and further k-points of its own for the field's response): 3.0 min on 16 vCPUs (AMD EPYC).", "HSE06 DFPT permittivity and Born charges with their ground state (12 atoms, 135 k-points, further k-points of its own for the field's response): 27 min on 32 vCPUs (Intel Xeon).", "Together these used 26 vCPU-hours."]}}